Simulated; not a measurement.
{"material": "C2/c Cu₆Sn₅(001) on Pnma PtSi(011)", "family": "joints between two conductors", "design": {"substrate": "PtSi", "film": "Cu6Sn5", "fit": 1}, "method": "One abrupt interface between two stoichiometric slabs in vacuum, at 0 K, with the film strained to the substrate. Each crystal was relaxed beforehand in r²SCAN+rVV10 in VASP. The learned potential PET-MAD ranked its faces and endings, and with D3 chose the arrangement, and but for a ferromagnet set the film's thinning and inner displacements and each slab's far face, which DFT holds as they are. r²SCAN+rVV10 in our DFT code (PAW, 480 eV, dipole correction) relaxed up to 6 Å on each side of the interface, and the same atoms of each slab alone, for up to three pairs of endings. The values are those of the pair with the highest work of separation less what its two cuts cost in the potential.", "check_against_measurements": {"summary": "The works were compared with published values for 30 pairs. The 6 pairs of solid elements, whose values rest on estimated surface energies, were 0.27 J/m² off (root mean square), but the 24 of a metal on a carbide, nitride or boride, mostly measured as liquid drops and then raised by 28% (the median by which the solid metals' calculated surface energies exceed their liquids' measured surface tensions), were 1.3 J/m² too high on average, and their differences hardly beat predicting none (1.15 against 1.26 J/m²). The work functions of 41 faces, nearly all of elements, were 0.31 eV off, and 0.11 eV too low on average. Works between other compounds, and the distance, are unchecked. About a fifth of the library was added after this comparison: most of its magnets, ordered alloys and semimetals, every crystal of over 24 atoms, and those with Pr, Nd or a noble gas.", "properties": {"work of separation": {"bar": "missed, with an error in a change of 1.18 J/m², against a bar of 0.45 and 1.44 for predicting no change", "least_change_taken_as_resolved": "1.45 J/m²"}, "contact potential": {"bar": "missed, with an error in a change of 0.41 eV, against a bar of 0.30 and 0.82 for predicting no change", "least_change_taken_as_resolved": "0.45 eV"}}}, "known_limit": "Where a line on other endings gives only their values, their warnings weren't printed. Such an ending may have a field, charge in its bands, next to no gap or rearranged atoms, as about half of those in a test of junctions did.", "warnings": ["Nothing tests whether the two crystals would react, or whether this interface could be grown. Other faces, endings or oxygen contents can give very different values."], "substrate": {"formula": "PtSi", "space_group": "Pnma", "lattice_lengths_A": [5.611, 3.606, 5.932], "face": "(011)", "cells_in_the_ending": 1, "outer_planes_before_relaxing": "Si₂, Pt₂ at 0.9 Å, Pt₂ at 1.2 Å, Si₂ at 2.1 Å", "bare_work_function_eV": 5.03}, "film": {"formula": "Cu6Sn5", "space_group": "C2/c", "lattice_lengths_A": [10.944, 7.237, 9.824], "face": "(001)", "cells_in_the_ending": 1, "outer_planes_before_relaxing": "Cu, Sn at 0.3 Å, Cu at 0.9 Å, CuSn at 1.4 Å", "bare_work_function_eV": 4.5}, "fit": "2 cells of Cu₆Sn₅(001) on 2 of PtSi(011), with [010] along [01-1], in 77.9 Å² and 130 atoms; the film is strained by +2.5% and −4.1% in the plane and +1.1% along its normal", "values": {"work_of_separation_J_per_m2": 2.1, "shortest_distance_across_A": 2.38, "contact_potential_eV": -0.53}, "standard_errors": {}, "definitions": {"work_of_separation_J_per_m2": "The energy to part the interface into two relaxed slabs, with the film still strained.", "shortest_distance_across_A": "The shortest distance between an atom of the substrate and one of the film.", "contact_potential_eV": "The film's work function less the substrate's, on the bare faces that join."}, "search": ["the learned potential PET-MAD, with D3's dispersion, relaxed 48 placings of 3 pairs of endings, and has a work of separation of 2.36 J/m² for this one", "PtSi ends, before relaxing and in one cell of its face, in Si₂, Pt₂ at 0.9 Å, Pt₂ at 1.2 Å, Si₂ at 2.1 Å", "Cu₆Sn₅ ends, before relaxing and in one cell of its face, in Cu, Sn at 0.3 Å, Cu at 0.9 Å, CuSn at 1.4 Å"], "other_endings": ["in the same DFT with Cu₆Sn₅ ending in Cu, CuSn at 0.9 Å, Sn at 1.3 Å, Cu at 2.1 Å, which ranks 0.11 J/m² behind: contact potential −0.63 eV and work of separation 2.02 J/m²", "in the same DFT with Cu₆Sn₅ ending in CuSn, Sn at 0.6 Å, Cu at 1.3 Å, Sn at 1.7 Å, which ranks 0.33 J/m² behind: contact potential −0.50 eV and work of separation 1.77 J/m²"], "bonding": "shortest distance across 2.38 Å (Cu–Si, the film's atom first); contacts within 1.17 times their covalent radii and 0.7 Å of both atoms' shortest: Cu–Si 9.0 per nm² at 2.38–2.74 Å, Cu–Pt 6.4 per nm² at 2.54–2.86 Å, Sn–Pt 3.9 per nm² at 2.69–2.97 Å, Sn–Si 3.9 per nm² at 2.70–2.89 Å", "structure": {"cell_A": [[0.0, 6.942, 0.0], [-11.221, 0.0, 0.0], [0.0, 0.0, 40.32]], "symbols": "Si Si Pt Pt Pt Pt Si Si Si Si Pt Pt Pt Pt Si Si Si Si Pt Pt Pt Pt Si Si Si Si Pt Pt Pt Pt Si Si Si Si Pt Pt Pt Pt Si Si Si Si Pt Pt Pt Pt Si Si Si Si Pt Pt Pt Pt Si Si Si Si Pt Pt Pt Pt Si Si Sn Cu Sn Cu Sn Cu Cu Sn Cu Sn Cu Sn Cu Sn Cu Sn Cu Cu Sn Cu Sn Cu Sn Cu Sn Cu Sn Cu Cu Sn Cu Sn Cu Sn Cu Sn Cu Sn Cu Cu Sn Cu Sn Cu Sn Cu Sn Cu Sn Cu Cu Sn Cu Sn Cu Sn Cu Sn Cu Sn Cu Cu Sn Cu Sn Cu", "substrate_atoms": 64, "positions_from_the_learned_potential_A": [[-0.97, 3.05, 7.22], [-1.84, 6.52, 7.23], [-2.81, 1.65, 8.04], [-0.0, 5.12, 8.04], [-2.77, 4.51, 8.27], [-5.66, 1.03, 8.28], [-4.6, 3.09, 9.0], [-3.83, 6.56, 9.01], [-1.03, 4.79, 10.16], [-1.77, 1.32, 10.15], [-2.81, 3.37, 11.02], [-0.0, 6.84, 11.03], [-2.83, 6.26, 11.29], [-5.59, 2.78, 11.29], [-4.62, 4.84, 12.16], [-3.8, 1.37, 12.16], [-1.0, 6.57, 13.23], [-1.8, 3.09, 13.22], [-2.78, 5.16, 14.07], [-0.01, 1.69, 14.09], [-2.79, 1.11, 14.37], [-5.59, 4.57, 14.32], [-4.55, 6.63, 15.12], [-3.82, 3.15, 15.27], [-1.06, 1.41, 16.38], [-1.86, 4.82, 16.35], [-2.84, 6.89, 17.18], [-11.19, 3.48, 16.96], [-2.84, 2.84, 17.48], [-5.63, 6.19, 17.15], [-4.67, 1.34, 18.14], [-4.02, 4.86, 18.36], [-6.58, 3.05, 7.22], [-7.45, 6.52, 7.23], [-8.42, 1.65, 8.04], [-5.61, 5.12, 8.04], [-8.38, 4.51, 8.27], [-0.05, 1.03, 8.28], [-10.21, 3.09, 9.0], [-9.44, 6.56, 9.01], [-6.64, 4.79, 10.16], [-7.38, 1.32, 10.15], [-8.42, 3.37, 11.02], [-5.61, 6.84, 11.03], [-8.44, 6.26, 11.29], [-11.2, 2.78, 11.29], [-10.23, 4.84, 12.16], [-9.41, 1.37, 12.16], [-6.62, 6.57, 13.22], [-7.42, 3.11, 13.23], [-8.41, 5.18, 14.08], [-5.62, 1.69, 14.03], [-8.43, 1.1, 14.38], [-0.0, 4.58, 14.32], [-10.2, 6.63, 15.24], [-9.43, 3.18, 15.18], [-6.65, 1.33, 16.28], [-7.48, 4.89, 16.35], [-8.48, 0.03, 17.27], [-5.61, 3.36, 17.02], [-8.42, 2.88, 17.34], [-0.05, 6.33, 17.35], [-10.26, 1.51, 18.39], [-9.44, 4.93, 18.22], [-7.53, 2.02, 33.1], [-0.65, 3.29, 32.6], [-5.08, 4.34, 32.69], [-9.49, 3.28, 31.82], [-2.89, 2.32, 31.68], [-7.12, 3.54, 30.87], [-0.25, 2.17, 30.38], [-5.84, 1.26, 30.47], [-4.63, 3.5, 29.99], [-3.31, 5.7, 29.41], [-2.21, 3.29, 29.1], [-6.77, 4.39, 28.29], [-11.11, 3.29, 28.03], [-4.26, 2.2, 27.74], [-8.78, 3.27, 26.96], [-2.04, 4.33, 26.63], [-6.35, 3.12, 26.03], [-5.12, 0.96, 25.57], [-5.13, 5.37, 25.57], [-3.89, 3.12, 25.12], [-2.59, 0.86, 24.52], [-1.47, 3.27, 24.19], [-6.02, 2.21, 23.46], [-10.36, 3.29, 23.17], [-3.47, 4.43, 22.86], [-8.04, 3.36, 22.12], [-1.3, 2.29, 21.74], [-5.53, 3.57, 21.3], [-4.37, 5.67, 20.65], [-4.26, 1.35, 20.84], [-3.06, 3.62, 20.18], [-7.34, 2.44, 19.75], [-0.74, 3.16, 19.37], [-1.92, 5.49, 33.1], [-6.26, 6.76, 32.6], [-10.69, 0.87, 32.69], [-3.88, 6.75, 31.82], [-8.5, 5.79, 31.68], [-1.51, 0.06, 30.87], [-5.86, 5.64, 30.38], [-0.23, 4.73, 30.47], [-10.25, 0.03, 29.99], [-8.92, 2.23, 29.41], [-7.82, 6.76, 29.1], [-1.16, 0.91, 28.29], [-5.5, 6.76, 28.03], [-9.87, 5.67, 27.74], [-3.17, 6.74, 26.96], [-7.65, 0.85, 26.63], [-0.74, 6.59, 26.03], [-10.73, 4.43, 25.57], [-10.74, 1.9, 25.57], [-9.5, 6.59, 25.12], [-8.2, 4.35, 24.56], [-7.08, 6.73, 24.16], [-0.43, 5.68, 23.48], [-4.76, 6.76, 23.13], [-9.08, 0.93, 22.84], [-2.41, 6.81, 22.04], [-6.93, 5.77, 21.66], [-11.13, 0.03, 21.31], [-10.03, 2.14, 20.69], [-9.91, 4.73, 20.82], [-8.75, 0.08, 20.02], [-1.63, 5.87, 19.64], [-6.27, 0.07, 19.5]], "relaxed_positions_A": [[-0.97, 3.05, 7.22], [-1.84, 6.52, 7.23], [-2.81, 1.65, 8.04], [-0.0, 5.12, 8.04], [-2.77, 4.51, 8.27], [-5.66, 1.03, 8.28], [-4.6, 3.09, 9.0], [-3.83, 6.56, 9.01], [-1.03, 4.79, 10.16], [-1.77, 1.32, 10.15], [-2.81, 3.37, 11.02], [-0.0, 6.84, 11.03], [-2.83, 6.26, 11.29], [-5.59, 2.78, 11.29], [-4.62, 4.84, 12.16], [-3.8, 1.37, 12.16], [-0.99, 6.6, 13.23], [-1.8, 3.12, 13.22], [-2.76, 5.18, 14.08], [-0.03, 1.72, 14.07], [-2.81, 1.14, 14.38], [-5.58, 4.6, 14.34], [-4.54, 6.65, 15.16], [-3.83, 3.18, 15.29], [-1.07, 1.46, 16.4], [-1.87, 4.89, 16.39], [-2.86, 6.95, 17.15], [-11.22, 3.52, 16.99], [-2.87, 2.91, 17.51], [-5.64, 6.24, 17.19], [-4.69, 1.38, 18.17], [-4.05, 4.91, 18.42], [-6.58, 3.05, 7.22], [-7.45, 6.52, 7.23], [-8.42, 1.65, 8.04], [-5.61, 5.12, 8.04], [-8.38, 4.51, 8.27], [-0.05, 1.03, 8.28], [-10.21, 3.09, 9.0], [-9.44, 6.56, 9.01], [-6.64, 4.79, 10.16], [-7.38, 1.32, 10.15], [-8.42, 3.37, 11.02], [-5.61, 6.84, 11.03], [-8.44, 6.26, 11.29], [-11.2, 2.78, 11.29], [-10.23, 4.84, 12.16], [-9.41, 1.37, 12.16], [-6.62, 6.59, 13.22], [-7.41, 3.12, 13.23], [-8.39, 5.19, 14.06], [-5.63, 1.71, 14.03], [-8.45, 1.12, 14.38], [0.03, 4.61, 14.34], [-10.21, 6.66, 15.25], [-9.43, 3.19, 15.21], [-6.67, 1.38, 16.29], [-7.47, 4.91, 16.35], [-8.51, 0.05, 17.19], [-5.61, 3.4, 17.04], [-8.43, 2.93, 17.38], [-0.04, 6.39, 17.38], [-10.25, 1.57, 18.41], [-9.45, 4.98, 18.25], [-7.54, 2.06, 33.17], [-0.65, 3.32, 32.68], [-5.09, 4.38, 32.77], [-9.5, 3.32, 31.9], [-2.89, 2.35, 31.76], [-7.13, 3.57, 30.95], [-0.26, 2.2, 30.46], [-5.84, 1.3, 30.54], [-4.64, 3.54, 30.06], [-3.32, 5.74, 29.49], [-2.21, 3.33, 29.18], [-6.78, 4.42, 28.37], [-11.12, 3.33, 28.1], [-4.27, 2.24, 27.81], [-8.78, 3.31, 27.04], [-2.04, 4.36, 26.71], [-6.36, 3.16, 26.11], [-5.12, 1.0, 25.65], [-5.13, 5.41, 25.65], [-3.9, 3.16, 25.2], [-2.6, 0.9, 24.61], [-1.48, 3.3, 24.26], [-6.02, 2.24, 23.51], [-10.38, 3.3, 23.25], [-3.48, 4.46, 22.92], [-8.06, 3.37, 22.18], [-1.29, 2.32, 21.78], [-5.52, 3.58, 21.35], [-4.37, 5.69, 20.72], [-4.26, 1.36, 20.9], [-3.05, 3.65, 20.24], [-7.36, 2.44, 19.8], [-0.74, 3.18, 19.4], [-1.93, 5.53, 33.17], [-6.26, 6.8, 32.68], [-10.7, 0.91, 32.77], [-3.89, 6.79, 31.9], [-8.5, 5.82, 31.76], [-1.52, 0.1, 30.95], [-5.87, 5.67, 30.46], [-0.23, 4.77, 30.54], [-10.25, 0.07, 30.06], [-8.93, 2.27, 29.49], [-7.83, 6.8, 29.18], [-1.17, 0.95, 28.37], [-5.5, 6.8, 28.1], [-9.88, 5.71, 27.81], [-3.17, 6.78, 27.04], [-7.66, 0.89, 26.71], [-0.74, 6.63, 26.11], [-10.74, 4.47, 25.65], [-10.74, 1.94, 25.65], [-9.51, 6.63, 25.2], [-8.21, 4.37, 24.62], [-7.09, 6.76, 24.22], [-0.43, 5.7, 23.54], [-4.76, 6.8, 23.21], [-9.09, 0.93, 22.88], [-2.41, 6.84, 22.13], [-6.95, 5.78, 21.72], [-11.14, 0.03, 21.36], [-10.03, 2.11, 20.72], [-9.95, 4.7, 20.89], [-8.74, 0.03, 19.98], [-1.65, 5.92, 19.66], [-6.22, 0.09, 19.59]], "largest_force_eV_per_A": 0.024}, "run_times": ["structure search with the learned potential PET-MAD and D3 (130 atoms): 277 s on 16 vCPUs (AMD EPYC).", "r²SCAN+rVV10 relaxation of a slab in our DFT code, 7 runs (64 to 130 atoms): 39 to 279 s each on 16 vCPUs (AMD EPYC, Intel Xeon).", "r²SCAN+rVV10 single point of a slab in our DFT code, 3 runs (130 atoms): 251 to 454 s each on 60 vCPUs (AMD EPYC).", "r²SCAN+rVV10 single point of a slab in our DFT code, 4 runs (64 to 66 atoms): 57 to 254 s each on 16 vCPUs (AMD EPYC, Intel Xeon)."]}